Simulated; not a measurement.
{"formula": "ScNb0.75Ta0.25O4", "space_group": "P2/c", "property": "random alloy", "of": {"alloy": "ScNb1-xTaxO4", "x": 0.25}, "method": {"name": "r²SCAN on a special quasirandom cell of 120 atoms, at 0 K and without the entropy of mixing; the gap is HSE06's without spin–orbit coupling, self-consistent on one k-point, plus what a dense mesh adds in the end members, and with degenerate band edges averaged", "program": "The DFT code, and icet 4.0 for the arrangement", "known_error": "In our tests on 35 oxides of early transition metals to which it gave over 4 eV, HSE06's gap was always wider than the measured one, mostly an edge of absorption, by 1.0 eV on average; in 15 alloys, mostly of tetrahedral semiconductors, its bowing was 0.2 eV off on average."}, "notes": ["A point with no name holds a band edge of an end member, and in the alloy may lie on a valley's slope.", "In our tests two codes' mixing energies differed by up to 1.3 meV per atom, which here would be 0.04 eV in the interaction parameter.", "The distances are means over each shared site's 6 nearest atoms.", "Coordinates of k are in the reciprocal axes of the conventional cell."], "caution": "Some of these results are doubtful; see the notes after them.", "structure": {"cell": {"a": 4.817, "b": 5.689, "c": 5.098, "beta": 91.17}, "sites": [["Sc", "2e", 0, 0.1809, 0.25], [{"Nb": 0.75, "Ta": 0.25}, "2f", 0.5, 0.6821, 0.25], ["O", "4g", 0.2359, 0.1148, 0.5933], ["O", "4g", 0.2817, 0.3935, 0.0629]], "relaxed_in": "r²SCAN", "starting_structure": "one between the relaxed ScNbO4 and ScTaO4, both begun in the structure of ScNbO4, which is a calculated one from the Materials Project"}, "values": {"band_gap_eV": 5.22, "band_gap_with_spin_orbit_eV": 5.22, "gap_type": null, "valence_top_at": "near k = (0.07, 0, −0.35)", "conduction_bottom_at": "Γ", "least_direct_gap_eV": 5.23, "gaps_to_the_conduction_edge_at_other_points_eV": {"near k = (0.44, 0, 0.47)": 5.29, "near k = (0.33, 0, 0.37)": 5.34, "near k = (0.49, 0.5, 0.25)": 5.4, "near k = (0, 0.5, 0.33)": 5.4, "near k = (0.37, 0, 0.05)": 5.52, "near k = (0.49, 0.31, 0.03)": 5.55, "zone-boundary point k = (0.5, 0, 0)": 5.57}, "bowing_at_this_x_eV": 0.54, "end_members_gaps_in_this_structure_eV": {"ScNbO4": 5.13, "ScTaO4": 5.84}, "mixing_energy_meV_per_atom": 0.0, "interaction_parameter_eV_per_shared_site": -0.001, "formation_energy_eV_per_atom": -3.391, "density_g_per_cm3": 5.32, "volume_Å3_per_atom": 11.64, "volume_above_vegards_law_percent": 0.0, "mean_nearest_neighbour_distances_Å": {"Nb–O": 2.01, "Ta–O": 2.0}}, "ground_state": {"method": "r²SCAN", "program": "dft", "energy_above_hull_meV_per_atom": 0}, "notes_on_the_results": {"notes": ["The direct and indirect gaps are too close to tell which is the smaller.", "The structure is the supercell's average, in ScNbO4's symmetry, and the atoms lie up to 0.03 Å from its sites. A learned potential took the relaxation's first steps, and DFT finished it.", "The formation energy is relative to hcp Sc (ferromagnetic in r²SCAN, unlike the real metal; the moments lower that metal by about 40 meV per Sc atom), bcc Nb, bcc Ta and O₂ molecules."]}, "run_times": {"this_property": ["r²SCAN single point, 3 runs (12 atoms): from 6 s (80 k-points) to 9 s (300 k-points) on 4 vCPUs, summing to 23 s.", "r²SCAN relaxation (12 atoms, 72 k-points, 5 steps): 10 s on 4 vCPUs (Intel Xeon 6975P-C).", "r²SCAN single point with band energies, 3 runs (12 atoms, 72 k-points): from 11 s (bands at 10 k-points) to 14 s (bands at 31 k-points) on 4 vCPUs (Intel Xeon), summing to 37 s.", "The learned potential PET-MAD, first guess at the structure, which DFT may not use (12 atoms): 13 s on 4 vCPUs (AMD EPYC).", "r²SCAN single point, 3 runs (12 atoms): from 6 s (80 k-points) to 13 s (300 k-points) on 4 vCPUs (AMD EPYC), summing to 28 s.", "r²SCAN relaxation (12 atoms, 72 k-points, 5 steps): 10 s on 4 vCPUs (AMD EPYC).", "r²SCAN relaxation (120 atoms, 2×2×2 k-mesh, 5 steps): 62 s on 16 vCPUs (AMD EPYC).", "r²SCAN single point with band energies, 2 runs: 5 s (12 atoms, 72 k-points, bands at 147 k-points) and 48 s (120 atoms, 1 k-point, bands at 10 k-points) on 16 vCPUs (AMD EPYC).", "r²SCAN single point with band energies, 4 runs (12 atoms): from 4 s (10 k-points, bands at 9 k-points) to 11 s (72 k-points, bands at 39 k-points) on 4 vCPUs (AMD EPYC), summing to 27 s.", "The learned potential PET-MAD, relaxations of the shaken end members, with the choice of their supercell (120 atoms): 79 s on 4 vCPUs (AMD EPYC).", "HSE06 single point with band energies, 4 runs (12 atoms, bands at 9 k-points): from 11 s (40 k-points) to 19 s (10 k-points) on 16 vCPUs (AMD EPYC), summing to 58 s.", "icet and the learned potential PET-MAD, search for a special quasirandom structure, and its relaxation to start DFT from (120 atoms): 39 s on 4 vCPUs (AMD EPYC).", "r²SCAN+SOC single point with band energies, 2 runs (12 atoms, 10 k-points, bands at 9 k-points): 10 s each on 4 vCPUs (AMD EPYC).", "HSE06 single point with unfolded bands (120 atoms, 1 k-point, bands at 9 k-points): 57 min on 16 vCPUs (AMD EPYC).", "Together these used 16 vCPU-hours.", "Its runs, timed or not, include those on its pure end members."]}}